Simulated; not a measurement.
{"formula": "Cu2CdSnTe4", "space_group": "I-42m", "property": "point defect", "of": {"defect": "Sb on Sn's site"}, "method": {"name": "HSE06 supercell at one k-point, with the atoms held where r²SCAN+rVV10 left them after a search in PBEsol, and corrected for its size", "program": "VASP 6.6.1, with our DFT code for the band gap and the permittivities, our DFT code for the step to the valence-band top, and pydefect 0.10.1 for the correction", "known_error": "Twenty donors' levels were 0.13 eV from measured ones on average, but the eight deeper than 0.1 eV were 0.3 off and the worst 1.2. Any check of this hybrid's levels against measurement, here or in the notes, used r²SCAN's step from the supercell's highest filled level to the valence-band top. None was repeated with the hybrid's own step, which is used here. That step is calculated in our DFT code, and is taken to be the same in VASP."}, "notes": ["Charges from +1 to −1 were calculated, in a supercell of 48 atoms whose images lie 11.6 Å apart. There, at one mean-value k-point, away from Γ, VASP relaxed eight defect structures with PBEsol, and then, with r²SCAN+rVV10, the best at each charge that the defect held. A relaxation stops, often at its first step in the second functional, once it is predicted to gain under 4 meV more in the first or 8 meV in the second, and that gain is counted. One that runs out of steps may have up to 50 meV left. The size correction (after Kumagai and Oba) uses a static permittivity of 12.9 to 13.7 by axis, from our DFT code's perturbation theory with r²SCAN. That functional gives this crystal a direct gap of only 0.21 eV, so the permittivity is a rough one, from a coarse k-mesh that avoids the points of high symmetry.", "Only the nearest neighbours are listed, so longer bonds may be left out.", "The remaining notes are on the crystal's structure and ground state.", "r²SCAN+rVV10 puts Cu's and Ag's filled d levels too high, so such a compound's gap is typically 0.6 to 1.1 eV too narrow, and can close.", "With spin–orbit coupling a gap in r²SCAN+rVV10 is usually too narrow, so it needn't be nearer the real one than the gap without."], "caution": "Some of these results are doubtful; see the notes after them.", "values": {"host_band_gap_eV": 0.71, "stable_charges": [1, 0], "transition_levels": [{"charges": "+1/0", "above_valence_band_eV": 0.34, "below_conduction_band_eV": 0.37}]}, "structure": {"cell": {"a": 6.218, "c": 12.299}, "sites": [["Cu", "4d", 0, 0.5, 0.25], ["Cd", "2a", 0, 0, 0], ["Sn", "2b", 0, 0, 0.5], ["Te", "8i", 0.2479, 0.2479, 0.358]], "relaxed_in": "r²SCAN+rVV10", "starting_structure": "a calculated one from the Materials Project"}, "ground_state": {"method": "r²SCAN+rVV10", "program": "our DFT code", "energy_above_hull_meV_per_atom": 12, "magnetic_order": "none"}, "notes_on_the_results": {"notes": ["VASP then ran HSE06 on three of the defect's structures and on the perfect cell, with the atoms held. Those are the states that were stable in r²SCAN or might become so, and the hybrid hasn't tested any other charge. The valence-band top is the perfect cell's highest level, moved by HSE06's own step from its k-point to the true top, and the gap of 0.7 eV is HSE06's by our DFT code. Spin–orbit coupling is left out, and may narrow that gap by up to a few tenths of an eV. The step from the perfect cell's highest filled level to the valence-band top is 0.17 eV, by two HSE06 runs in our DFT code on r²SCAN+rVV10's structures: the perfect supercell at its one k-point, and the crystal's own cell on a k-mesh. Having only one k-point shifts that level, usually downwards through the exact exchange, and counting the step from it cancels that error.", "As the Fermi level rises through the gap, the defect's charge goes from +1 to 0. (+1/0) lies 0.34 eV above the valence-band top and 0.37 eV below the conduction-band bottom. No negative state was found to be stable in the gap (though the crossing (0/−1) lies only 0.08 eV inside the conduction band).", "Counting from the valence-band top, the study from r²SCAN+rVV10's energies, in the same gap, has (+1/0) at 0.36 eV.", "At a charge of +1, it has 4 Te at 2.82 Å, where Sn had 4 Te at 2.79 Å. At a charge of 0, with one unpaired electron and 66% of the atoms' spin on four Te, it has 4 Te at 2.87 Å, where Sn had 4 Te at 2.79 Å.", "Not every starting structure settled in the search for a distortion that traps an electron at a charge of +1, so a lower state at a charge of 0 may have been missed."]}, "run_times": {"this_property": ["Our DFT code, r²SCAN single point, 2 runs (8 atoms): 9 s (36 k-points) and 13 s (144 k-points) on 4 vCPUs (AMD EPYC).", "Our DFT code, r²SCAN single point with band energies, 4 runs (8 atoms): from 9 s (5×5×5 k-mesh, bands at 3 k-points) to 23 s (5×5×5 k-mesh, bands at 61 k-points) on 4 vCPUs (AMD EPYC), summing to 54 s.", "Our DFT code, HSE06 single point with band energies, 2 runs (8 atoms, 75 k-points): 79 s (bands at 2 k-points) and 1.8 min (bands at 3 k-points) on 16 vCPUs (AMD EPYC).", "Our DFT code, HSE06 single point (8 atoms, 75 k-points): 40 s on 16 vCPUs (AMD EPYC).", "Our DFT code, r²SCAN DFPT permittivity and Born charges with their ground state (8 atoms, 32 k-points): 8.8 min on 4 vCPUs (AMD EPYC).", "Our DFT code, r²SCAN DFPT Γ-point phonons with their ground state (8 atoms, 32 k-points): 29 min on 4 vCPUs (AMD EPYC).", "pydefect, finite-size charge corrections, 10 runs: 2 to 3 s each on 4 vCPUs (AMD EPYC), summing to 24 s.", "Our DFT code, HSE06 single point of the perfect supercell for the step to the valence-band top (48 atoms, 1 k-point): 16 s on 16 vCPUs (Intel Xeon).", "Our DFT code, HSE06 single point with band edges for the step to the valence-band top (8 atoms, 100 k-points): 32 s on 16 vCPUs (Intel Xeon).", "Its runs, timed or not, include those on the perfect crystal, and the semilocal search for the defect's structures."]}}